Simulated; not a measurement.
{"formula": "BaSi2P2", "space_group": "P4_2mc", "property": "point defect", "of": {"defect": "Si vacancy", "site": ["Si", "4e", 0.1671, 0.5, 0.6136]}, "method": {"name": "HSE06 supercell at one k-point, with the atoms held where r²SCAN left them after a search in PBEsol, and corrected for its size", "program": "VASP 6.6.1, with our DFT code for the band gap and the permittivities, and pydefect 0.10.1 for the correction"}, "notes": ["Only the nearest neighbours are listed, so longer bonds may be left out."], "caution": "Some of these results are doubtful; see the notes after them.", "values": {"host_band_gap_eV": 1.34, "stable_charges": null, "transition_levels": [{"charges": "+2/+1", "above_valence_band_eV": null, "below_conduction_band_eV": null}, {"charges": "+1/0", "above_valence_band_eV": null, "below_conduction_band_eV": null}, {"charges": "0/-2", "above_valence_band_eV": null, "below_conduction_band_eV": null}]}, "structure": {"cell": {"a": 7.509, "c": 8.347}, "sites": [["Ba", "2a", 0, 0, 0], ["Ba", "2c", 0, 0.5, 0.0302], ["Si", "4e", 0.1671, 0.5, 0.6136], ["Si", "4e", 0.3347, 0.5, 0.3704], ["P", "8f", 0.2382, 0.257, 0.7578]], "relaxed_in": "r²SCAN", "starting_structure": "a guess, made by putting other elements into another crystal's structure, and relaxing or resizing it with learned potentials"}, "ground_state": {"method": "r²SCAN", "program": "our DFT code", "energy_above_hull_meV_per_atom": 0, "magnetic_order": "none"}, "notes_on_the_results": {"notes": ["Charges from +4 to −2 were calculated, in a supercell of 60 atoms whose images lie 10.6 Å apart. There, at one mean-value k-point, away from Γ, VASP relaxed 25 defect structures with PBEsol, and then, with r²SCAN, the best at each charge that the defect held. A relaxation stops, often at its first step in the second functional, once it is predicted to gain under 4 meV more in the first or 8 meV in the second, and that gain is counted. One that runs out of steps may have up to 50 meV left. The size correction (after Kumagai and Oba) uses a static permittivity of 14.7 to 16.7 by axis. Of two sites it is on the one that is lowest at a charge of 0, by 0.07 eV in PBEsol. Its other charges were started only there, and on another site its levels may differ.", "VASP then ran HSE06 on four of the defect's structures and on the perfect cell, with the atoms held. Those are the states that were stable in r²SCAN or might become so, and the hybrid hasn't tested any other charge. The valence-band top is the perfect cell's highest level, moved by r²SCAN's step from its k-point to the true top, and the gap of 1.3 eV is HSE06's by our DFT code.", "As the Fermi level rises through the gap, the defect's charge seems to go from +2 to +1, then 0, then −2. (+2/+1) isn't settled, and came out 0.15 eV above the valence-band top and 1.19 eV below the conduction-band bottom. (+1/0) isn't settled, and came out 0.44 eV above the valence-band top and 0.90 eV below the conduction-band bottom. (0/−2) isn't settled: at a charge of −1, its hole might trap itself in so polar a crystal, and no distortion that would trap it was calculated. Whatever that state's energy, the charges 0 and −2 cross 1.22 eV above the valence-band top and 0.12 eV below the conduction-band bottom. The charge of 0 may not be stable at all, since the state at a charge of −1 may lie lower.", "Counting from the valence-band top, the study from r²SCAN's energies, in the same gap, has (+2/+1) at 0.13 eV; (+1/0) at 0.46 eV; (0/−2) unsettled at 1.18 eV.", "At a charge of 0, one P atom nearby moves 1.5 Å towards the site, and then has 1 P at 2.22 Å and 2 Si at 2.37 to 2.50 Å. At a charge of +1, with one unpaired electron and 49% of the atoms' spin on one Si, one P atom nearby moves 1.6 Å towards the site, and then has 1 P at 2.20 Å and 2 Si at 2.36 to 2.53 Å. At a charge of −2, one P atom nearby moves 1.1 Å towards the site, and then has 2 Si at 2.27 to 2.35 Å. At a charge of +2, one P atom nearby moves 1.7 Å towards the site, and then has 1 P at 2.19 Å and 2 Si at 2.36 to 2.56 Å.", "That near the valence-band top, and at so high a charge, (+2/+1) may not lie in the gap at all, given the error of the correction for the cell's size.", "The study in r²SCAN has these doubts, which the hybrid hasn't tested. Two or more of the vacancy's holes can bond the anions around it in many ways, and the search began from few of those. In our tests on cations' vacancies a wider one lowered some states by over 1 eV, and changed the stable charges of 25 of 38, mostly by adding a positive one low in the gap. So at the charges that hold that many holes the energy may be too high, and a stable charge or a level may be missing or wrong.", "The remaining notes are on the crystal's structure and ground state.", "At its size, the gap in r²SCAN is typically 20 to 40% too narrow, by our tests, and can be under half the real one."], "on_the_method": {"known_error": "This sort of defect wasn't checked systematically, but donors' levels deeper than 0.1 eV were 0.3 eV from measured ones on average, and anion vacancies' 0.5 eV."}}, "run_times": {"this_property": ["Our DFT code, r²SCAN single point (20 atoms, 3×3×3 k-mesh): 17 s on 4 vCPUs (Intel Xeon).", "Our DFT code, HSE06 single point with band energies (20 atoms, 32 k-points, bands at 2 k-points): 4.5 min on 16 vCPUs (Intel Xeon).", "Our DFT code, r²SCAN single point with band energies (20 atoms, 54 k-points, bands at 4 k-points): 25 s on 4 vCPUs (Intel Xeon).", "Our DFT code, r²SCAN DFPT Γ-point phonons, permittivity and Born charges with their ground state (20 atoms, 48 k-points, further k-points of its own for the field's response): 1.7 min on 16 vCPUs (AMD EPYC).", "pydefect, finite-size charge corrections, 28 runs: 1 to 4 s each on 4 vCPUs, summing to 70 s.", "Its runs, timed or not, include those on the perfect crystal, and the semilocal search for the defect's structures."]}}